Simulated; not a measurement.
{"formula": "LaCuO2", "space_group": "R-3m", "property": "Seebeck coefficient against doping and temperature", "of": {"carriers": "holes"}, "method": {"name": "Boltzmann equation at a constant relaxation time, on HSE06's bands with spin–orbit coupling", "program": "The DFT code and BoltzTraP2 26.3.1", "known_error": "In our only tests with gaps over 1 eV in r²SCAN, on three oxides and TiCoSb, whose gaps reach 2.2 eV, it fell short of all 14 measured coefficients, typically by a third. Our tests had bands that were fitted to HSE06's levels at fewer k-points."}, "notes": ["Each mass is that of one parabolic band with as many holes and the same conductivity or Seebeck coefficient.", "While one sign of carrier conducts, the coefficient depends on how the relaxation time changes with energy, and not on its length. The second set of values has scattering in proportion to the density of states, which in doped crystals missed measurements by more, nearly always falling short, and sometimes had the wrong sign.", "Doping only moves the Fermi level in the static crystal's bands, which is crude at 10²¹ per cm³. Phonon drag and polarons are left out, and whether the crystal can be so doped or so heated isn't calculated.", "The remaining notes are on the crystal's structure and ground state.", "r²SCAN binds monovalent Cu in oxides too weakly against divalent Cu and the metal, by about 0.1 eV for each Cu atom in our test against measurement. So it makes Cu₂O unstable against CuO and Cu, though the real one is stable.", "r²SCAN puts Cu's and Ag's filled d levels too high, so such a compound's gap is typically 0.8 to 1.5 eV too narrow, and can close."], "caution": "Some of these results are doubtful; see the notes after them.", "values": {"net_doping_per_cm3": [1e+18, 1e+19, 1e+20, 1e+21], "seebeck_coefficient_microvolt_per_K": {"300 K": [780, 582, 384, 190], "600 K": [842, 643, 445, 247], "900 K": [877, 678, 480, 282]}, "seebeck_coefficient_with_scattering_by_density_of_states_microvolt_per_K": {"300 K": [760, 562, 364, 172], "600 K": [831, 633, 435, 238], "900 K": [862, 663, 465, 266]}, "seebeck_coefficient_by_axis_microvolt_per_K": {"a": {"300 K": [780, 581, 383, 190], "600 K": [838, 639, 441, 242], "900 K": [865, 667, 468, 269]}, "c": {"300 K": [786, 588, 392, 207], "600 K": [971, 772, 575, 386], "900 K": [1051, 853, 654, 456]}}, "conductivity_over_relaxation_time_1e18_per_ohm_m_s": {"300 K": [0.0085, 0.085, 0.85, 8.5], "600 K": [0.0082, 0.082, 0.82, 8.2], "900 K": [0.0077, 0.077, 0.77, 7.6]}, "conductivity_over_relaxation_time_by_axis_1e18_per_ohm_m_s": {"a": {"300 K": [0.013, 0.12, 1.2, 13], "600 K": [0.012, 0.12, 1.2, 12], "900 K": [0.011, 0.11, 1.1, 11]}, "c": {"300 K": [0.00049, 0.0048, 0.048, 0.49], "600 K": [0.00072, 0.0072, 0.073, 0.78], "900 K": [0.0014, 0.015, 0.15, 1.6]}}, "fermi_level_below_the_valence_band_top_eV": {"300 K": [-0.18, -0.12, -0.06, 0.01], "600 K": [-0.4, -0.28, -0.16, -0.03], "900 K": [-0.63, -0.45, -0.27, -0.09]}, "conductivity_mass_in_electron_masses": {"300 K": [3.3, 3.3, 3.3, 3.3], "600 K": [3.4, 3.4, 3.4, 3.5], "900 K": [3.6, 3.6, 3.6, 3.7]}, "seebeck_mass_in_electron_masses": {"300 K": [9.2, 9.2, 9.2, 8.8], "600 K": [7.4, 7.4, 7.4, 7.1], "900 K": [6.5, 6.5, 6.5, 6.3]}, "highest_power_factor_over_relaxation_time_1e10_W_per_m_K2_s": {"300 K": 31, "600 K": 50, "900 K": 61}, "doping_at_that_power_factor_per_cm3": {"300 K": 1e+21, "600 K": 1e+21, "900 K": 1e+21}, "seebeck_coefficient_at_that_power_factor_microvolt_per_K": {"300 K": 190, "600 K": 247, "900 K": 282}, "gap_of_these_bands_eV": 3.8}, "structure": {"cell": {"a": 3.852, "c": 16.89}, "sites": [["La", "3a", 0, 0, 0], ["Cu", "3b", 0, 0, 0.5], ["O", "6c", 0, 0, 0.3937]], "relaxed_in": "r²SCAN", "starting_structure": "a measured one from the Crystallography Open Database"}, "ground_state": {"method": "r²SCAN", "program": "dft", "energy_above_hull_meV_per_atom": 19, "magnetic_order": "none"}, "notes_on_the_results": {"notes": ["HSE06's levels were calculated at every k-point. A rough fit to them, from r²SCAN's bands, served only to choose the first of those k-points.", "The bands have a gap of 3.80 eV, against a gap of 2.68 eV in r²SCAN with spin–orbit coupling. HSE06 places f bands only roughly, so these results would be unreliable if the narrow f bands of La lay near a band edge, which this calculation doesn't tell.", "Within 0.3 eV of their top, the valence bands have maxima at a point near k = (0.33, 0.32, 0.51) (2 valleys), at the zone-boundary point k = (0, 0, 1.5) (one valley, 0.18 eV lower), at the zone-boundary point k = (0.5, 0, 0.5) (3 valleys, 0.25 eV lower) and at the zone-boundary point k = (0, 0, 1.5) (one valley, 0.30 eV lower). Here k is in the reciprocal axes of the conventional cell. Valleys with a barrier of under 15 meV between them count as one. Where two bands cross, the interpolation can make the crossing look like a valley.", "The sums count the calculated bands' states within 1.2 eV of the band edges, with BoltzTraP2's limit on the Fermi function's argument (fd._FD_XMAX) set to 60. For the second set, our script finds the mean squared velocity at each energy in bins of 0.005 meV, on up to eight randomly shifted k-meshes.", "BoltzTraP2 interpolated the bands from 269 k-points that symmetry leaves distinct, and misses further points near the edges by about 1 meV. As a check, the sums were repeated with those further points in the interpolation, with other random shifts. That changes the given tables of Seebeck coefficients and conductivities by 1% or less, with a coefficient's size taken as at least 86 μV/K and at most 500.", "The values without an axis are for grains of all orientations side by side. It can conduct under 5% as well along c as it does at best, so the coefficient there is of little use.", "The highest power factor is sought among the dopings of 10¹⁷ to 10²¹ per cm³ that give the coefficient the carriers' own sign, and leave the Fermi level within 0.5 eV of the gap. At 300, 600 and 900 K it is still rising at one of those limits."]}, "run_times": {"this_property": ["r²SCAN+SOC single point with band energies, 4 runs (4 atoms, 196 k-points): from 13 s (bands at 10 k-points) to 28 s (bands at 72 k-points) on 4 vCPUs (AMD EPYC), summing to 75 s.", "r²SCAN+SOC single point with band energies, 2 runs (4 atoms, 196 k-points): 11 s (bands at 115 k-points) and 15 s (bands at 169 k-points) on 16 vCPUs (AMD EPYC).", "Gaussian-process model of a hybrid's correction to the bands, 4 runs: 1 to 3 s each on 4 vCPUs, summing to 8 s.", "HSE06+SOC single point with band energies, 3 runs (4 atoms, 108 k-points, light settings): from 4.0 min (bands at 20 k-points) to 5.0 min (bands at 28 k-points) on 16 vCPUs, summing to 14 min.", "HSE06+SOC single point with band energies, 2 runs (4 atoms, 108 k-points, light settings): 59 s (bands at 7 k-points) and 4.7 min (bands at 320 k-points) on 16 vCPUs (Intel Xeon).", "BoltzTraP2, band interpolation and Boltzmann transport, 2 runs (4 atoms, 4 bands): 13 s (309 irreducible k-points) and 14 s (269 irreducible k-points) on 4 vCPUs (Intel Xeon).", "BoltzTraP2, band interpolation and search for valleys (4 atoms, 4 bands, 269 irreducible k-points): 4 s on 4 vCPUs (Intel Xeon).", "Together these used 5.4 vCPU-hours."]}}